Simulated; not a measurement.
{"formula": "Sc2Co2Zn", "space_group": "C2/c", "property": "magnetic moments under pressure", "method": {"name": "r²SCAN, from cells of slightly less and more volume with the shape and atoms relaxed, at 0 K", "program": "dft", "known_error": "In our tests of r²SCAN on three strongly magnetic metals, the net moment's fall with pressure was within 12% of the measured one in two of them, but three times too small in YFe₂, and in 29 crystals whose d ln m/d ln V was 1 or more, another meta-GGA found no magnetic order in half, and typically differed by a factor of two in the rest."}, "notes": ["The remaining notes are on the crystal's structure and ground state.", "r²SCAN puts the magnetic metals Cr, Fe and Co too low in energy beside many of their compounds, so one that has been made can seem unstable, most of all where that element is among its competing phases.", "r²SCAN can give a metal moments that are too large, or that the real one lacks, and can choose the wrong order."], "structure": {"cell": {"a": 9.002, "b": 4.954, "c": 7.347, "beta": 106.79}, "sites": [["Sc", "8f", 0.147, 0.1555, 0.1462], ["Co", "8f", 0.1424, 0.3501, 0.5088], ["Zn", "4e", 0, 0.6568, 0.25]], "relaxed_in": "r²SCAN", "starting_structure": "a calculated one from the Alexandria database"}, "values": {"log_moment_slope_with_log_volume": 4.01, "hydrostatic_bulk_modulus_GPa": 100}, "ground_state": {"method": "r²SCAN", "program": "dft", "energy_above_hull_meV_per_atom": 108, "magnetic_order": "antiferromagnetic"}, "notes_on_the_results": {"notes": ["With 2% less and more volume (steps of 0.02 in ln V), and the shape and atoms relaxed, in the same magnetic order, the pressure changes by +2.10 and −1.91 GPa, which is a bulk modulus of 100 GPa. Each 1% of volume changes a by 0.35%, b by 0.39% and c by 0.23%, and the angles too.", "The integral of the spin density's size, which is 0.50 μB per atom, changes by −7.83% when squeezed and by +8.21% when stretched, so d ln m/d ln V is 4.01.", "The remaining notes are on the crystal's structure and ground state.", "Another structure of this formula, one from Alexandria in space group Immm, lies 32 meV per atom below the crystal."]}, "run_times": {"this_property": ["r²SCAN relaxation in a fixed cell, 7 runs (20 atoms, 280 k-points, spin-polarised): from 2.0 min (2 steps) to 3.3 min (4 steps) on 16 vCPUs (Intel Xeon), summing to 18 min."]}}